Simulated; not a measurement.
{"formula": "MgTe2O5", "space_group": "Pbcn", "property": "relaxed structure and ground state", "method": {"name": "r²SCAN+D3", "program": "dft", "in_general": "The crystal is relaxed with density functional theory in a plane-wave PAW code, using r²SCAN+D3, with spin. That is r²SCAN, a meta-GGA functional, with the D3(BJ) correction for dispersion forces. DFT starts from a learned potential's guess (PET-MAD or PET-OMat) where that lies near the starting structure, and from the starting structure too where the guess goes far. A few collinear magnetic orders are tried wherever a moment survives, and the relaxation keeps the starting symmetry unless such an order lowers it. All this is at 0 K, for perfectly ordered crystals, without zero-point energy, spin–orbit coupling or a Hubbard U. D3 adds an attraction between pairs of atoms, whose strength goes by their elements and their numbers of neighbours. It is used with Becke–Johnson damping and without its three-body term. D4 has one, but its pair terms differ too, since they depend on charges and have other fitted numbers. In the binding between layers, chains or molecules, that difference outweighed the triples in about half of 38 crystals that we compared. For some elements the pairs' strength can change abruptly with the number of neighbours, which put steps of up to 75 meV per atom in the energies of their measured crystals as we scaled the cells. Such steps turned up with Cr, Mn, Fe, Co, Ni, Ge, Mo, Tc, Ru, Pd, In, Sn, W, Re, Tl and Pb, though seldom with some of them."}, "values": {"volume_Å3_per_atom": 14.35, "density_g_per_cm3": 5.2, "formation_energy_eV_per_atom": -1.638, "band_gap_eV": 2.72, "least_direct_gap_eV": 2.72, "magnetic_order": "none"}, "structure": {"cell": {"a": 7.253, "b": 10.636, "c": 5.951}, "sites": [["Mg", "4c", 0, 0.0569, 0.25], ["Te", "8d", 0.1338, 0.3453, 0.0069], ["O", "4c", 0, 0.4382, 0.25], ["O", "8d", 0.1486, 0.066, 0.5504], ["O", "8d", 0.1901, 0.2045, 0.1828]], "relaxed_in": "r²SCAN+D3", "starting_structure": "a measured one from the Crystallography Open Database", "before_relaxation": {"space_group": "Pbcn", "cell": {"a": 7.239, "b": 10.658, "c": 5.988}, "sites": [["Mg", "4c", 0, 0.0567, 0.25], ["Te", "8d", 0.1334, 0.3454, 0.01], ["O", "4c", 0, 0.4375, 0.25], ["O", "8d", 0.1494, 0.0658, 0.5487], ["O", "8d", 0.1906, 0.2054, 0.1816]]}}, "measured": ["Measured at 295 K: a = 7.239 Å, b = 10.658 Å and c = 5.988 Å (Weil, Acta Crystallographica E, 2005; COD 2207243). The relaxed volume is 0.6% smaller. In the measured cell, the relaxed fractional coordinates put every atom within 0.02 Å of its measured place."], "notes_on_the_results": {"notes": ["Relaxed MgTe₂O₅: space group Pbcn, 32 atoms in the primitive cell, 14.35 Å³ per atom, 5.20 g/cm³", "Neighbours: Mg has 6 O (2 at 2.07, 2 at 2.09 and 2 at 2.13 Å) [MgO₆ octahedron, angles 78 to 105°]. Te has 4 O (3 at 1.86 to 2.00 and 1 at 2.37 Å). O1 has 2 Te at 2.00 Å (121° apart). O2 has 1 Te at 1.86 Å and 2 Mg at 2.07 and 2.09 Å. O3 has 2 Te at 1.87 and 2.37 Å and 1 Mg at 2.13 Å. The shortest Mg–Mg distance is 3.21 Å.", "Formation energy: −1.638 eV per atom, from hcp Mg (space group P6_3/mmc), trigonal Te (space group P3_121) and O₂ molecules.", "Magnetism: no moments survive from a start with parallel spins.", "Band gap (r²SCAN+D3): 2.72 eV, direct, at Γ."]}, "run_times": {"this_calculation": ["The learned potential PET-MAD, first guess at the structure, which DFT may not use (32 atoms): 9 s on 4 vCPUs (AMD EPYC).", "r²SCAN+D3 single point (32 atoms, 24 k-points, spin-polarised): 32 s on 4 vCPUs (AMD EPYC).", "r²SCAN+D3 single point (32 atoms, 90 k-points): 8 s on 16 vCPUs (AMD EPYC).", "r²SCAN+D3 relaxation (32 atoms, 24 k-points, 8 steps): 34 s on 16 vCPUs (Intel Xeon).", "r²SCAN+D3 single point with band energies (32 atoms, 24 k-points, bands at 57 k-points): 11 s on 16 vCPUs (AMD EPYC).", "r²SCAN+D3 single point with band energies (32 atoms, 24 k-points, bands at 4 k-points): 15 s on 4 vCPUs (AMD EPYC).", "s-dftd3, D3 dispersion energies at several volumes (32 atoms): 1 s on 4 vCPUs (AMD EPYC).", "Together these used 18 vCPU-minutes."]}}